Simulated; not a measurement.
{"formula": "MgAgIn2", "space_group": "I4/mmm", "property": "optical response and colour of a metal", "method": {"name": "r²SCAN", "program": "dft", "known_error": "In our tests on 21 metals, its reflectance near 633 nm missed the measured one by 4 percentage points in the median, but by 19 to 28 in copper, TiN and AuAl₂, and in an earlier test by 38 in VN."}, "notes": ["The spectrum is that of independent particles, without local fields or spin–orbit coupling. The free electrons' damping isn't calculated, but taken as 0.1 eV. The transitions between bands are smeared by 0.1 eV, and their lifetimes, which would smooth peaks and dips, are left out.", "A reflectance is a flat surface's at normal incidence, and the colour is that of its mirror reflection in daylight. They and ε are means over polarisations. The film is free-standing and has that mean ε, and the sunlight is AM1.5G. The sphere is far smaller than the wavelength, and a value for a range is a mean over photon energy.", "r²SCAN puts the filled d bands of Ag too high, so any transitions from them begin too low, in a true metal by some tenths of an eV.", "The lowest plasmon is taken as the first energy at which ε₁ rises through zero with an ε₂ under 2, or under 5 if that zero is sharp. The strongest peak of energy loss can lie far higher. Over 8 eV ε₁ often grazes zero, so the plasmon can be many eV wide, and another zero could have counted. Its energy hasn't been tested against measurement."], "structure": {"cell": {"a": 4.433, "c": 17.566}, "sites": [["Mg", "4e", 0, 0, 0.139], ["Ag", "4d", 0, 0.5, 0.25], ["In", "4c", 0, 0.5, 0], ["In", "4e", 0, 0, 0.3593]], "relaxed_in": "r²SCAN", "starting_structure": "a calculated one from the Alexandria database"}, "values": {"unscreened_plasma_energy_of_free_electrons_eV": 7.51, "least_unscreened_plasma_energy_over_polarisations_eV": 6.65, "polarisation_of_plasmon_and_onset": "across c", "lowest_plasmon_eV": 10.5, "interband_onset_eV": null, "reflectance_percent": {"450 nm": 84, "550 nm": 84, "633 nm": 84, "650 nm": 85}, "permittivity_at_633_nm": {"ε1": -32, "ε2": 19}, "interband_ε2": {"0.5 eV": 141, "0.75 eV": 81, "1 eV": 57, "1.25 eV": 45, "1.5 eV": 33, "2 eV": 18, "3 eV": 6.1, "5 eV": 1.7}, "plasmonic_quality_−ε1/ε2_at_633_nm": 1.7, "colour_CIELAB": {"L*": 94, "a*": 0, "b*": 0, "C*": 0}, "sunlight_absorbed_by_an_opaque_piece_percent": 15, "daylight_through_a_10_nm_film_percent": 16, "width_of_hyperbolic_range_eV": 0.0, "absorption_of_a_small_sphere_in_water_um2_per_um3": {"400 to 700 nm": 6.5, "700 to 1350 nm": 1.5}, "mean_interband_ε2_from_800_to_2500_nm": 65}, "ground_state": {"method": "r²SCAN", "program": "dft", "energy_above_hull_meV_per_atom": 24, "magnetic_order": "none"}, "notes_on_the_results": {"notes": ["The free electrons' plasma energy is 7.51 eV (7.9 across c and 6.6 along c). The plasmon is given for light polarised across c, where the crystal conducts best. With the transitions between bands, the lowest plasmon lies at 10.50 eV, where that polarisation's ε₁ rises through zero and ε₂, with the free electrons' part, is 0.57.", "For light polarised across c, the ε₂ of the transitions between bands is already over 1 at 0.3 eV, the lowest energy that is looked at, so no onset is given. A clear window, in which it stays under 1 just above the plasmon, is looked for only where the plasmon lies under 5 eV.", "The absorption of a small sphere of it in water has no strong, clear peak between 0.5 and 5 eV, but rises to 221 μm² per μm³ by 5 eV. The sphere's plasmon needs ε₁ near −3.5 and a small ε₂."]}, "run_times": {"this_property": ["r²SCAN single point with independent-particle optics (8 atoms, 400 k-points, 200-point k-mesh for the optics, 108 bands, k·p interpolation between the k-points): 63 s on 4 vCPUs (AMD EPYC)."]}}